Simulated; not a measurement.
{"formula": "LiBaNpN3", "space_group": "Cmcm", "property": "effective masses", "method": {"name": "r²SCAN without spin–orbit coupling or phonons, as the bare bands' conductivity masses, averaged over each edge's carriers at 300 K", "program": "The DFT code and BoltzTraP2 26.3.1", "known_error": "We have no test on magnets or on bands as narrow as its electrons', whose masses depend strongly on the functional, and whose real carriers often hop as small polarons."}, "notes": ["A carrier's mass is the harmonic mean over directions.", "The distance to the next band is the least at one k-point, among the states within 0.1 eV of the edge.", "The moments are held in their order, which a real crystal may have lost at 300 K. Another order, even of nearly the same energy, can halve or double a heavy mass.", "Values are capped at 50 mₑ. A heavier mass is only rough, and the interpolation's noise can make it far too light.", "In reality an actinide's 5f bands are much changed by spin–orbit coupling and by correlation, which are left out, so the figures for any edge that is made of them are only a rough guide.", "The remaining notes are on the crystal's structure and ground state.", "A partly filled 5f shell has several states in r²SCAN, and a calculation can end in one that is up to 0.1 eV per atom above the lowest, with another gap and another ranking of the magnetic orders.", "The ground state's moments on neptunium are the spins alone, without the orbital moments that spin–orbit coupling brings. The real moments on neptunium, and their order, may be quite different, or they may vanish.", "r²SCAN puts the filled 5f levels of neptunium too high and the empty ones too low, so the real gap may be much wider than r²SCAN's.", "With spin–orbit coupling a gap in r²SCAN is usually too narrow, so it needn't be nearer the real one than the gap without.", "r²SCAN can choose the wrong magnetic order, or give one to a crystal that really has none."], "caution": "Some of these results are doubtful; see the notes after them.", "structure": {"cell": {"a": 3.495, "b": 11.859, "c": 8.578}, "sites": [["Li", "4c", 0, 0.4628, 0.25], ["Ba", "4c", 0, 0.7316, 0.25], ["Np", "4a", 0, 0, 0], ["N", "4c", 0, 0.0446, 0.25], ["N", "8f", 0, 0.3929, 0.0423]], "relaxed_in": "r²SCAN", "starting_structure": "a calculated one from the Alexandria database"}, "values": {"electron_mass_mₑ": 3.3, "electron_masses_by_direction_mₑ": {"along c": 1.8, "along a": 3.1, "along b": "over 50"}, "electron_density_of_states_mass_mₑ": 5.3, "effective_density_of_conduction_states_at_300_K_per_cm3": 3.1e+20, "distance_to_the_next_conduction_band_of_its_spin_eV": 0.06, "hole_mass_mₑ": 2.8, "hole_masses_by_direction_mₑ": {"along c": 1.8, "along a": 3.0, "along b": 4.9}, "hole_density_of_states_mass_mₑ": 2.5, "effective_density_of_valence_states_at_300_K_per_cm3": 9.8e+19, "distance_to_the_next_valence_band_of_its_spin_eV": 0.14}, "ground_state": {"method": "r²SCAN", "program": "dft", "energy_above_hull_meV_per_atom": 0, "magnetic_order": "antiferromagnetic"}, "notes_on_the_results": {"notes": ["Electrons: 1.77 mₑ along c, 3.06 along a and 65 along b, with a harmonic mean of 3.31. Their density-of-states mass, with all bands and valleys, is 5.33 mₑ. At the edge's own wavevector, the next band of its spin lies 0.11 eV higher. Among the states within 0.1 eV of the edge, that vertical distance falls to about 0.06 eV.", "The gap of these bands, 1.29 eV, is well under HSE06's, 2.41, so their edges may be other states than the real ones, or have other shapes.", "The magnetic cell is twice as large as the crystal's primitive cell. That folds the bands, so the next band can be the same one, brought from another wavevector."]}, "run_times": {"this_property": ["r²SCAN single point with band energies, 5 runs (24 atoms, 120 k-points, spin-polarised): from 38 s (bands at 50 k-points) to 3.5 min (bands at 320 k-points) on 16 vCPUs, summing to 9.8 min.", "BoltzTraP2, band interpolation and Boltzmann transport (24 atoms, 26 bands, 555 irreducible k-points): 7 s on 4 vCPUs (AMD EPYC).", "Together these used 2.6 vCPU-hours."]}}